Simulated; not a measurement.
{"formula": "Ni2IrS4", "space_group": "Imma", "property": "Bader charges", "method": {"name": "r²SCAN, with Bader's analysis of the density", "program": "our DFT code", "known_error": "In our tests on over 100 crystals, our DFT code's and VASP's mean charges of an element differed by 0.01 e in the median, and by about 0.3 e at most, in perchlorates, where our DFT code's match a calculation with all the electrons."}, "notes": ["Sites are numbered by element in the order of the structure's list, and are given only where an element's atoms differ by 0.05 e or more.", "A Bader charge is not an oxidation state: in a salt it's usually smaller, and in an alloy it also counts how the atoms share the space.", "Our own script averages the atoms' charges, and gives any maximum of the density on a bond between two like atoms of a non-metal or metalloid to those atoms.", "Electrons between the atoms, as in an electride, count as an atom's unless the density has a maximum there.", "The values leave out spin–orbit coupling.", "The remaining notes are on the crystal's structure and ground state.", "Without a U, r²SCAN can turn an insulating sulfide or selenide with moments into a metal, as r²SCAN did GaV₄S₈ in our tests, though most such metals had no gap in HSE06 either.", "r²SCAN can give a metal moments that are too large, or that the real one lacks, and can choose the wrong order."], "caution": "The crystal's structure or ground state is in some doubt; see the notes after the results.", "values": {"mean_charges_e": {"Ni": 0.67, "Ir": 0.63, "S": -0.49}, "charges_of_unlike_sites_e": {"Ni1": 0.75, "Ni2": 0.59}, "mean_basin_volumes_Å3": {"Ni": 11.2, "Ir": 14.9, "S": 18.3}}, "structure": {"cell": {"a": 6.707, "b": 6.888, "c": 9.571}, "sites": [["Ni", "4c", 0.25, 0.25, 0.25], ["Ni", "4e", 0, 0.25, 0.6282], ["Ir", "4a", 0, 0, 0], ["S", "8h", 0, 0.0157, 0.2461], ["S", "8i", 0.2378, 0.25, 0.0093]], "relaxed_in": "r²SCAN", "starting_structure": "a calculated one from the Alexandria database"}, "ground_state": {"method": "r²SCAN", "program": "our DFT code", "energy_above_hull_meV_per_atom": 6, "magnetic_order": "ferrimagnetic", "kind_of_order_is_decided_in_this_method": false}, "notes_on_the_results": {"notes": ["The remaining notes are on the crystal's structure and ground state.", "The magnetic order is undecided, since the lowest states are too close to rank with confidence."]}, "run_times": {"this_property": ["Our DFT code, r²SCAN single point with Bader charges (14 atoms, 8×8×8 k-mesh, spin-polarised): 81 s on 16 vCPUs (AMD EPYC)."]}}